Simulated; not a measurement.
{"formula": "BiMg2AlO6", "space_group": "R3", "property": "Pockels effect", "method": {"name": "r²SCAN perturbation theory for χ⁽²⁾, the Raman tensors, the Born charges and the vibrations at Γ, in a clamped cell at 0 K and at low optical frequency", "program": "The DFT code, with our own scripts for combining those by Veithen, Gonze and Ghosez's formula", "known_error": "In our tests on ten bulk crystals with gaps over 1.5 eV in r²SCAN, a main entry was typically 16% from the measured one and 0.6 to 1.3 times it, but three or four times off against films of AlN and GaN, and other entries were rougher."}, "notes": ["r is in Voigt's notation, with x along a and z along c. Symmetry gives the entries that aren't listed, and all change sign in the inverted crystal.", "Each largest value is over all polarisations of the light and directions of the field. The field's sense, which isn't given, is the one that makes r positive, and its parts' signs follow that.", "A field E changes the refractive index n by −n³rE/2.", "Where a cation has a lone pair, as Pb, Bi and Sn can, r²SCAN can greatly overstate the polar distortion, as it did in PbTiO₃ and Sn₂P₂S₆.", "The tests that give the known error had no compound of Bi.", "The values leave out spin–orbit coupling.", "The remaining notes are on the crystal's structure and ground state.", "The gap in r²SCAN is typically 20 to 30% too narrow, by our tests."], "values": {"largest_r_pm_per_V": 4.06, "largest_n3r_pm_per_V": 35.0, "largest_n3r_over_the_permittivity_along_the_field_pm_per_V": 2.7, "of_the_largest_r": {"light_polarised": "at θ = 87° from z and φ = −42° from x", "field": "at θ = 30° from z and φ = −47° from x", "electrons_part_pm_per_V": 1.04, "ions_part_pm_per_V": 3.02, "clamped_permittivity_along_the_field": 13.3, "vibrations_that_give_most": [{"frequency_cm-1": 306, "part_pm_per_V": 2.99, "kinetic_energy": "60% on O and 31% on Mg"}, {"frequency_cm-1": 200, "part_pm_per_V": 1.29, "kinetic_energy": "37% on Mg, 32% on Bi and 25% on O"}, {"frequency_cm-1": 460, "part_pm_per_V": -0.9, "kinetic_energy": "90% on O"}]}, "of_the_largest_n3r_over_the_permittivity": {"light_polarised": "at θ = 86° from z and φ = −37° from x", "field": "at θ = 45° from z and φ = −58° from x", "refractive_index": 2.051, "r_pm_per_V": 3.92, "electrons_part_pm_per_V": 1.42, "ions_part_pm_per_V": 2.5, "clamped_permittivity_along_the_field": 12.5, "vibrations_that_give_most": [{"frequency_cm-1": 306, "part_pm_per_V": 2.44, "kinetic_energy": "60% on O and 31% on Mg"}, {"frequency_cm-1": 200, "part_pm_per_V": 1.06, "kinetic_energy": "37% on Mg, 32% on Bi and 25% on O"}]}, "r_pm_per_V": {"r13": 3.54, "r22": 1.46, "r11": -1.33, "r51": 0.36, "r33": 0.35, "r41": 0.03}, "electrons_parts_pm_per_V": {"r13": 0.11, "r22": 1.46, "r11": -1.24, "r51": 0.11, "r33": -1.75, "r41": 0.0}, "ions_parts_pm_per_V": {"r13": 3.42, "r22": 0.01, "r11": -0.09, "r51": 0.25, "r33": 2.11, "r41": 0.03}, "refractive_indices_for_light_polarised": {"across c": 2.051, "along c": 2.073}}, "structure": {"cell": {"a": 5.16, "c": 13.778}, "sites": [["Bi", "3a", 0, 0, 0], ["Mg", "3a", 0, 0, 0.2084], ["Mg", "3a", 0, 0, 0.7125], ["Al", "3a", 0, 0, 0.5014], ["O", "9b", 0.0078, 0.641, 0.7715], ["O", "9b", 0.0443, 0.3807, 0.2651]], "relaxed_in": "r²SCAN", "starting_structure": "a calculated one from the Alexandria database"}, "ground_state": {"method": "r²SCAN", "program": "dft", "energy_above_hull_meV_per_atom": 50, "magnetic_order": "none"}, "notes_on_the_results": {"notes": ["The electrons' response keeps r²SCAN's own gap, which is about 2.2 eV on its k-mesh, though a mesh can miss the band edges. The cell is clamped, as above its acoustic resonances, so the part that a piezoelectric strain adds is left out.", "The product n³r is largest for about the same light and field as r."]}, "run_times": {"this_property": ["r²SCAN DFPT Raman tensors and χ⁽²⁾ with their ground state (10 atoms, 5×5×5 k-mesh, 6×6×6 k-mesh for the density and further k-points of its own for the field's response): 71 s on 16 vCPUs (Intel Xeon).", "r²SCAN DFPT Γ-point phonons, permittivity and Born charges with their ground state (10 atoms, 162 k-points, further k-points of its own for the field's response): 25 s on 16 vCPUs (Intel Xeon).", "Together these used 26 vCPU-minutes."]}}